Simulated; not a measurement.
{"property": "segregation of a dopant, solute or vacancy to a planar fault", "host": "Os", "host_structure": "hcp", "fault": "I2 stacking fault on (0 0 0 1)", "guest": "Ni on a site of Os", "series": ["Guests on sites of Os at the I2 stacking fault on (0 0 0 1) in hcp Os"], "definition": "A segregation energy is that of the cell with the guest at a site, less that with it at the reference, 11.9 Å from the fault's middle. A negative one means that the fault binds the guest.", "method": "r²SCAN, with plane waves and PAW, in a fixed periodic cell of 144 sites, in which the faults lie 26 Å apart and the guest 9.5 Å from its images. The learned potential PET-MAD, which knows no charge, relaxed 15 starts, with the guest or its neighbours pushed off each site. r²SCAN relaxed every atom, from each ideal site, keeping each start's symmetry. The plane waves faded out smoothly about a cutoff of 540 eV, with Gaussian smearing of 0.2 eV, and energies are taken to zero width. It was relaxed on 4×4×1 k-points, and its energy is on 7×7×2. The DFT code's search for lower electronic states ran on each final structure, on the coarser mesh, and included magnetic ones. PBEsol and RPBE repeated the main sites as single points on r²SCAN's structures, at 360 and 360 eV. The structures were scaled by 0.997 for PBEsol and 1.010 for RPBE, which brings the pure host to that functional's own volume. There is no spin–orbit coupling, and no vibration or temperature. Neighbours are listed out to 3.26 Å, or to 1.22 times the nearest one's distance if that is more.", "known_errors": "No segregation energy has been checked directly. The changes that they imply in an intrinsic fault's energy missed their check against four measured alloys of Cu and Ag, with 5 to 10% of solute: all fell, as measured, but the median error was 75% (8 mJ/m²), and the three of Cu fell too far. Wider or longer cells, or denser k-meshes, moved the energies of ten substitutional solutes in nonmagnetic elemental metals by 0.005 eV (5%) on average, and at most by 0.02. Larger cells weren't tried in compounds. A search with three times the starts and no symmetry changed one of 13 cases drawn at random, none of them an interstitial, by over 0.01 eV. That was Ni in TiN, by 0.06, which can leave its site in several directions. A metal's expansion is an estimate, corrected by the finer mesh's stress and a guessed stiffness, and can differ by 0.05 Å from its relaxed structure's.", "doubts": ["Some of these results are doubtful; see the notes after them."], "segregation_energy_on_the_site_nearest_the_fault's_middle_eV": {"r2SCAN": -0.289, "PBEsol": -0.262, "RPBE": -0.274}, "agreement": "The methods agree on the sign. They span 0.027, or 10% of their mean size.", "sites": [{"height_ang": -1.13, "segregation_energy_eV": {"r2SCAN": -0.289, "PBEsol": -0.262, "RPBE": -0.274}, "r2SCAN": {"without_the_guest": {"stacking": "cubic", "neighbours_ang": "3 Os at 2.678, 6 Os at 2.738, 3 Os at 2.753", "bader_charge_e": -0.02}, "neighbours_ang": "3 Os at 2.667, 2 Os at 2.742, 3 Os at 2.751, 4 Os at 2.756", "move_off_the_site_ang": 0.01, "bader_charge_e": 0.15, "segregation_on_the_coarser_mesh_eV": -0.318}}, {"height_ang": -3.29, "segregation_energy_eV": {"r2SCAN": -0.048, "PBEsol": -0.048, "RPBE": -0.046}, "r2SCAN": {"without_the_guest": {"stacking": "hexagonal", "neighbours_ang": "3 Os at 2.661, 3 Os at 2.678, 6 Os at 2.738", "bader_charge_e": 0.02}, "neighbours_ang": "3 Os at 2.661, 3 Os at 2.696, 6 Os at 2.723", "move_off_the_site_ang": 0.0, "bader_charge_e": 0.14, "segregation_on_the_coarser_mesh_eV": -0.048}}, {"height_ang": -5.43, "segregation_energy_eV": {"r2SCAN": 0.033}, "r2SCAN": {"without_the_guest": {"stacking": "hexagonal", "neighbours_ang": "3 Os at 2.661, 3 Os at 2.684, 6 Os at 2.738", "bader_charge_e": 0.0}, "neighbours_ang": "3 Os at 2.651, 3 Os at 2.671, 6 Os at 2.731", "move_off_the_site_ang": 0.01, "bader_charge_e": 0.14, "segregation_on_the_coarser_mesh_eV": 0.025}}, {"height_ang": -9.76, "segregation_energy_eV": {"r2SCAN": -0.042}, "r2SCAN": {"without_the_guest": {"stacking": "hexagonal", "neighbours_ang": "6 Os at 2.675, 6 Os at 2.738", "bader_charge_e": 0.0}, "neighbours_ang": "6 Os at 2.670, 6 Os at 2.728", "move_off_the_site_ang": 0.0, "bader_charge_e": 0.14, "segregation_on_the_coarser_mesh_eV": -0.041}}, {"height_ang": -11.91, "role": "the reference", "stands_at_eV": 0.0, "r2SCAN": {"without_the_guest": {"stacking": "hexagonal", "neighbours_ang": "3 Os at 2.673, 3 Os at 2.678, 6 Os at 2.738", "bader_charge_e": 0.0}, "neighbours_ang": "6 Os at 2.667, 6 Os at 2.731", "move_off_the_site_ang": 0.0, "bader_charge_e": 0.14}}], "change_in_the_fault's_energy_for_each_percent_of_those_sites_mJ_per_m2": {"about": "It's an estimate for dilute guests spread at random, with no segregation. One part sums the energies on the 6 atomic planes of Os nearest the fault, and is uncertain by about 6.2, from the reference alone. The other is from the fault's own stress, as each per cent changes the lattice by −0.061%, taken as alike along all axes.", "r2SCAN": -18.1, "its_parts": {"from_the_sites": -15.0, "from_the_lattice": -3.1}}, "relaxation_volume_at_the_reference_from_the_cell's_pressure_r2SCAN_ang3": -2.6, "clean_fault_r2SCAN": {"energy_mJ_per_m2": 810, "expansion_along_the_normal_ang": 0.08, "volume_for_each_site_ang3": 14.06}, "perfect_crystal_r2SCAN": {"space_group": "P6_3/mmc (194)", "unstrained_cell_to_which_the_indices_refer": {"a_ang": 2.738, "b_ang": 2.738, "c_ang": 4.318, "alpha": 90.0, "beta": 90.0, "gamma": 120.0}, "bulk_modulus_at_fixed_shape_and_sites_GPa": 427}, "structures_r2SCAN": {"about": "The atoms are those nearest the guest, in Å from it, with z along the fault's normal.", "cell_ang": [[8.214, -4.743, 0.0], [0.0, 9.485, 0.0], [-1.369, -0.79, 25.987]], "at_a_height_of_-1.13_ang": ["Ni 0.000 0.000 0.000", "Os -1.349 -0.779 -2.163", "Os 0.004 1.563 -2.161", "Os 1.356 -0.778 -2.161", "Os 0.006 -1.585 2.237", "Os -1.370 0.798 2.237", "Os 1.383 0.799 2.237", "Os 1.366 2.389 -0.008", "Os 2.752 -0.012 -0.008", "Os 1.387 -2.379 -0.009", "Os -1.366 2.391 -0.009", "Os -1.388 -2.382 -0.009", "Os -2.757 -0.011 -0.009", "Os 0.003 -3.148 -2.163", "Os -2.725 1.577 -2.163", "Os 2.733 1.578 -2.163", "Os -2.717 -1.569 2.232", "Os 2.733 -1.569 2.230", "Os 0.007 3.151 2.230", "Os 0.002 0.001 -4.313", "Os -1.364 -0.787 4.398", "Os 0.002 1.579 4.397", "Os 1.368 -0.788 4.397", "Os -1.366 3.957 -2.174", "Os 2.744 -3.161 -2.174", "Os 4.114 -0.789 -2.175", "Os 1.374 3.957 -2.175", "Os -1.357 -3.944 2.244", "Os -4.094 0.796 2.244", "Os -0.004 4.737 -0.011"], "at_the_reference": ["Ni 0.000 0.000 0.000", "Os 1.352 0.780 2.161", "Os -0.001 -1.561 2.162", "Os -1.352 0.780 2.162", "Os 0.000 -1.560 -2.164", "Os -1.351 0.780 -2.164", "Os 1.353 0.781 -2.164", "Os -1.364 -2.365 0.001", "Os -2.730 0.001 0.001", "Os 1.366 2.364 0.001", "Os 2.731 0.001 0.001", "Os 1.365 -2.366 0.001", "Os -1.366 2.365 0.001", "Os 2.732 -1.577 2.149", "Os 0.000 3.155 2.149", "Os -2.733 -1.578 2.149", "Os -2.732 -1.577 -2.151", "Os 2.733 -1.577 -2.150", "Os 0.000 3.155 -2.150", "Os 0.002 0.001 -4.314", "Os 0.000 0.000 4.315", "Os -1.370 -3.956 2.155", "Os 1.369 -3.955 2.155", "Os -4.111 0.791 2.155", "Os -2.741 3.163 2.155", "Os 1.370 -3.955 -2.156", "Os -2.740 3.165 -2.156", "Os 2.741 3.165 -2.157", "Os 4.112 0.792 -2.157", "Os -4.106 -2.371 0.002"]}, "notes_on_the_results": {"doubts": ["The two farthest sites differ by 0.042 eV, or 15% of the largest energy near the fault, so the reference is that uncertain."]}, "run_times": ["r²SCAN relaxation of the perfect crystal, in the DFT code (2 atoms): 24 s on 8 vCPUs (AMD EPYC).", "r²SCAN relaxation of a fault, with single points of it and of the perfect crystal, in the DFT code (12 atoms): 602 s on 16 vCPUs (AMD EPYC 9755).", "a search of a guest's sites and forms on the learned potential PET-MAD (144 atoms): 50 s on 16 vCPUs (Intel Xeon).", "r²SCAN runs of the wide cell without a guest, in the DFT code, 2 runs (144 atoms): 277 to 1,464 s each on 16 vCPUs (AMD EPYC 9755, Intel Xeon 6975P-C).", "r²SCAN relaxation and single point of a guest at one site, in the DFT code, 4 runs (144 atoms): 4,418 to 8,557 s each on 16 vCPUs (AMD EPYC, AMD EPYC 9755, Intel Xeon).", "r²SCAN relaxation and single point of a guest at one site, in the DFT code (144 atoms): 2,151 s on 32 vCPUs (Intel Xeon).", "PBEsol search for the perfect crystal's volume, in the DFT code (2 atoms): 12 s on 8 vCPUs (AMD EPYC).", "PBEsol single points on r²SCAN's structures, in the DFT code, 3 runs (144 atoms): 1,510 to 2,891 s each on 16 vCPUs (Intel Xeon, Intel Xeon 6975P-C).", "RPBE search for the perfect crystal's volume, in the DFT code (2 atoms): 15 s on 8 vCPUs (AMD EPYC).", "RPBE single points on r²SCAN's structures, in the DFT code, 3 runs (144 atoms): 1,635 to 2,789 s each on 16 vCPUs (Intel Xeon)."]}